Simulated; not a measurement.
{"material": "P6₃/mmc Mg(0001) on R-3m B₁₃C₂(0001)", "family": "joints between two conductors", "design": {"substrate": "B13C2", "film": "Mg", "fit": 1}, "method": "One abrupt interface between two stoichiometric slabs in vacuum, at 0 K, with the film strained to the substrate. Indices are on the axes of each space group's standard setting. Each crystal was relaxed beforehand in r²SCAN+rVV10 in VASP. The learned potential PET-MAD ranked its faces and endings, and with D3 chose the arrangement, and but for magnetic metals and some other magnets set the film's thinning and inner displacements and each slab's far face, which DFT holds as they are. r²SCAN+rVV10 in our DFT code (PAW, 480 eV, dipole correction) relaxed up to 6 Å on each side of the interface, and the same atoms of each slab alone, for up to three pairs of endings. The values are those of the pair with the highest work of separation less the cost of its two cuts, which is the potential's less what the bare slabs gain in DFT.", "check_against_measurements": {"summary": "The works were compared with published values for 30 pairs. The 6 pairs of solid elements, whose values rest on estimated surface energies, were 0.27 J/m² off (root mean square), but the 24 of a metal on a carbide, nitride or boride, mostly measured as liquid drops and then raised by 28% (the median by which the solid metals' calculated surface energies exceed their liquids' measured surface tensions), were 1.3 J/m² too high on average, and their differences hardly beat predicting none (1.15 against 1.26 J/m²). The work functions of 41 faces, nearly all of elements, were 0.31 eV off, and 0.11 eV too low on average. Works between other compounds, and the distance, are unchecked. About a fifth of the library was added after this comparison: most of its magnets, ordered alloys and semimetals, every crystal of over 24 atoms, and those with Pr, Nd or a noble gas.", "properties": {"work of separation": {"bar": "missed, with an error in a change of 1.18 J/m², against a bar of 0.45 and 1.44 for predicting no change", "least_change_taken_as_resolved": "1.45 J/m²"}, "contact potential": {"bar": "missed, with an error in a change of 0.41 eV, against a bar of 0.30 and 0.82 for predicting no change", "least_change_taken_as_resolved": "0.45 eV"}}}, "warnings": ["Nothing tests how far the two crystals would react in time, or whether this interface could be grown. Other faces, endings or oxygen contents can give very different values."], "caution": "Some of these results are doubtful; see the notes after them.", "substrate": {"formula": "B13C2", "space_group": "R-3m", "lattice_lengths_A": [5.644, 5.644, 12.078], "face": "(0001)", "cells_in_the_ending": 1, "outer_planes_before_relaxing": "B, B₃ at 0.6 Å, B₃C at 1.6 Å, B₃C at 2.4 Å", "on_the_relaxed_bare_face": "each element's outermost atom lies at a depth of 0.0 Å for B and 1.0 Å for C", "bare_work_function_eV": 5.16}, "film": {"formula": "Mg", "space_group": "P6_3/mmc", "lattice_lengths_A": [3.142, 3.142, 5.236], "face": "(0001)", "cells_in_the_ending": 1, "outer_planes_before_relaxing": "Mg, Mg at 2.6 Å", "note": "The lattice lengths are the unstrained crystal's, and the bare levels the strained film's.", "bare_work_function_eV": 3.85}, "fit": "13 cells of Mg(0001) on 4 of B₁₃C₂(0001), with [52-70] along [11-20], in 110.4 Å² and 245 atoms; the film is strained by −0.4% and −0.4% in the plane and +0.3% along its normal", "values": {"work_of_separation_J_per_m2": 2.69, "shortest_distance_across_A": 2.23, "contact_potential_eV": -1.3}, "standard_errors": {}, "definitions": {"work_of_separation_J_per_m2": "The energy to part the interface into two relaxed slabs, with the film still strained.", "shortest_distance_across_A": "The shortest distance between an atom of the substrate and one of the film.", "contact_potential_eV": "The film's work function less the substrate's, on the bare faces that join."}, "search": ["the learned potential PET-MAD, with D3's dispersion, relaxed 48 placings of 3 pairs of endings, and has a work of separation of 2.78 J/m² for this one", "B₁₃C₂ ends, before relaxing and in one cell of its face, in B, B₃ at 0.6 Å, B₃C at 1.6 Å, B₃C at 2.4 Å", "Mg ends, before relaxing and in one cell of its face, in Mg, Mg at 2.6 Å"], "other_endings": ["in the same DFT with B₁₃C₂ ending in B₃, B₃C at 1.0 Å, B₃C at 1.7 Å, B₃ at 2.7 Å, which ranks 0.11 J/m² behind: contact potential −1.13 eV and work of separation 2.68 J/m², with a bare work function of 4.99 eV for B₁₃C₂ and Mg–C nearest across (its joined cell's furthest atom, of Mg, moved 1.52 Å; less sure, for a rearranged joined cell)", "in the same DFT with B₁₃C₂ ending in B₃, B at 0.6 Å, B₃ at 1.3 Å, B₃C at 2.3 Å, which ranks 0.53 J/m² behind: contact potential −1.49 eV and work of separation 2.29 J/m², with a bare work function of 5.35 eV for B₁₃C₂ and Mg–C nearest across (its joined cell's furthest atom, of Mg, moved 1.70 Å; less sure, for a rearranged joined cell)"], "bonding": "shortest distance across 2.23 Å (Mg–B, the film's atom first); contacts within 1.17 times their covalent radii and 0.7 Å of both atoms' shortest: Mg–B 32.6 per nm² at 2.23–2.63 Å, Mg–C 2.7 per nm² at 2.37–2.53 Å", "structure": {"cell_A": [[11.288, 0.0, 0.0], [-5.644, 9.776, 0.0], [0.0, 0.0, 36.0]], "symbols": "B B B C B B B B B B C B B B B B B B C B B B B B B C B B B B B B B C B B B B B B C B B B B B B B C B B B B B B C B B B B B B B C B B B B B B C B B B B B B B C B B B B B B C B B B B B B B C B B B B B B C B B B B B B B C B B B B B B C B B B B B B B C B B B B B B C B B B B B B B C B B B B B B C B B B B B B B C B B B B B B C B B B B B B B C B B B B B B C B B B B Mg Mg Mg Mg Mg Mg Mg Mg Mg Mg Mg Mg Mg Mg Mg Mg Mg Mg Mg Mg Mg Mg Mg Mg Mg Mg Mg Mg Mg Mg Mg Mg Mg Mg Mg Mg Mg Mg Mg Mg Mg Mg Mg Mg Mg Mg Mg Mg Mg Mg Mg Mg Mg Mg Mg Mg Mg Mg Mg Mg Mg Mg Mg Mg Mg", "substrate_atoms": 180, "positions_from_the_learned_potential_A": [[0.0, 4.21, 6.53], [-0.81, 2.8, 6.52], [0.82, 2.8, 6.52], [-0.0, 0.01, 7.32], [0.0, 1.54, 7.43], [1.49, 4.12, 7.43], [-1.49, 4.13, 7.44], [2.82, 0.08, 8.07], [4.17, 2.41, 8.06], [1.48, 2.41, 8.06], [2.82, 1.64, 8.39], [0.0, 2.2, 9.12], [0.92, 3.79, 9.12], [-0.92, 3.79, 9.12], [2.82, 1.65, 9.83], [0.0, 1.05, 10.44], [1.91, 4.36, 10.44], [-1.91, 4.36, 10.44], [2.82, 1.63, 11.25], [2.82, 3.21, 11.52], [1.45, 0.84, 11.52], [4.19, 0.84, 11.52], [0.0, 1.68, 12.12], [1.37, 4.05, 12.12], [-1.37, 4.05, 12.12], [0.0, 3.26, 12.4], [2.81, 3.83, 13.21], [0.9, 0.52, 13.21], [4.73, 0.53, 13.22], [-0.09, 3.16, 13.82], [2.76, 2.67, 14.54], [1.87, 1.09, 14.55], [3.69, 1.1, 14.55], [-0.08, 3.21, 15.28], [0.0, 4.81, 15.48], [9.84, 2.43, 15.68], [1.31, 2.44, 15.59], [2.76, 3.32, 16.25], [1.28, 0.74, 16.26], [4.22, 0.78, 16.24], [5.57, 9.68, 16.59], [2.77, 0.58, 17.28], [3.58, 2.12, 17.28], [1.82, 2.13, 17.27], [5.61, 8.51, 17.76], [-2.82, 9.1, 6.53], [-3.64, 7.69, 6.52], [-2.01, 7.68, 6.52], [-2.82, 4.89, 7.32], [-2.82, 6.43, 7.43], [-1.33, 9.01, 7.43], [-4.31, 9.01, 7.44], [-0.0, 4.97, 8.07], [1.34, 7.3, 8.06], [-1.34, 7.3, 8.06], [0.0, 6.53, 8.39], [-2.82, 7.09, 9.12], [-1.9, 8.68, 9.12], [-3.74, 8.68, 9.12], [0.0, 6.54, 9.83], [-2.82, 5.94, 10.44], [-0.91, 9.25, 10.44], [-4.73, 9.25, 10.44], [0.0, 6.52, 11.25], [0.0, 8.1, 11.52], [-1.37, 5.73, 11.52], [1.37, 5.73, 11.52], [-2.82, 6.57, 12.12], [-1.45, 8.94, 12.12], [-4.19, 8.94, 12.12], [-2.82, 8.15, 12.4], [0.02, 8.74, 13.21], [-1.91, 5.42, 13.16], [1.93, 5.42, 13.2], [-2.86, 8.22, 13.82], [0.01, 7.59, 14.53], [-0.87, 6.02, 14.4], [0.93, 5.99, 14.54], [-2.87, 8.16, 15.26], [-2.88, 9.73, 15.62], [-4.23, 7.34, 15.5], [-1.47, 7.39, 15.48], [-0.06, 8.23, 16.26], [-1.51, 5.66, 15.95], [1.45, 5.65, 16.26], [-2.82, 4.92, 16.53], [-0.12, 5.44, 17.12], [0.75, 6.96, 17.34], [-0.99, 6.96, 17.13], [-1.8, 5.5, 17.66], [5.65, 4.21, 6.53], [4.83, 2.8, 6.52], [6.46, 2.8, 6.52], [5.64, 0.01, 7.32], [5.64, 1.54, 7.43], [7.14, 4.12, 7.43], [4.15, 4.13, 7.44], [8.46, 0.08, 8.07], [9.81, 2.41, 8.06], [7.12, 2.41, 8.06], [8.47, 1.64, 8.39], [5.64, 2.2, 9.12], [6.56, 3.79, 9.12], [4.73, 3.79, 9.12], [8.47, 1.65, 9.83], [5.64, 1.05, 10.44], [7.56, 4.36, 10.44], [3.73, 4.36, 10.44], [8.47, 1.63, 11.25], [8.47, 3.21, 11.52], [7.1, 0.84, 11.52], [9.83, 0.84, 11.52], [5.64, 1.68, 12.12], [7.01, 4.05, 12.12], [4.28, 4.05, 12.12], [5.64, 3.26, 12.4], [8.49, 3.85, 13.2], [6.55, 0.53, 13.16], [10.38, 0.53, 13.21], [5.52, 3.26, 13.82], [8.47, 2.69, 14.51], [7.57, 1.13, 14.41], [9.36, 1.08, 14.55], [5.56, 3.26, 15.27], [5.64, 4.86, 15.49], [4.19, 2.45, 15.63], [6.98, 2.5, 15.45], [8.4, 3.34, 16.21], [6.91, 0.77, 15.97], [9.83, 0.7, 16.29], [5.61, 0.04, 16.55], [8.24, 0.57, 17.18], [9.15, 2.05, 17.33], [7.43, 2.13, 17.1], [6.49, 0.75, 17.7], [2.82, 9.1, 6.53], [2.01, 7.69, 6.52], [3.64, 7.68, 6.52], [2.82, 4.89, 7.32], [2.82, 6.43, 7.43], [4.31, 9.01, 7.43], [1.33, 9.01, 7.44], [5.64, 4.97, 8.07], [6.99, 7.3, 8.06], [4.3, 7.3, 8.06], [5.64, 6.53, 8.39], [2.82, 7.09, 9.12], [3.74, 8.68, 9.12], [1.9, 8.68, 9.12], [5.64, 6.54, 9.83], [2.82, 5.94, 10.44], [4.73, 9.25, 10.44], [0.91, 9.25, 10.44], [5.64, 6.52, 11.25], [5.64, 8.1, 11.52], [4.28, 5.73, 11.52], [7.01, 5.73, 11.52], [2.82, 6.57, 12.12], [4.19, 8.94, 12.12], [1.45, 8.94, 12.12], [2.82, 8.15, 12.4], [5.64, 8.74, 13.16], [3.72, 5.39, 13.16], [7.58, 5.4, 13.18], [2.68, 8.13, 13.81], [5.62, 7.54, 14.39], [4.74, 6.0, 14.39], [6.57, 5.98, 14.46], [2.72, 8.13, 15.26], [2.77, 9.7, 15.52], [1.4, 7.34, 15.68], [4.11, 7.36, 15.42], [5.56, 8.23, 15.98], [4.09, 5.67, 15.96], [7.1, 5.69, 16.19], [2.85, 4.9, 16.57], [5.58, 5.54, 17.15], [6.42, 7.08, 17.14], [4.61, 7.07, 17.12], [3.95, 5.46, 17.75], [1.95, 3.35, 29.48], [3.69, 2.85, 26.86], [1.95, 3.35, 24.26], [3.68, 2.81, 21.66], [2.66, 3.7, 18.85], [-1.09, 2.6, 29.48], [0.65, 2.1, 26.86], [-1.09, 2.6, 24.26], [0.65, 2.12, 21.55], [-0.31, 3.19, 18.07], [1.08, 0.34, 29.48], [-2.83, 9.62, 26.86], [1.08, 0.35, 24.26], [-2.84, 9.6, 21.61], [1.11, 0.55, 18.94], [7.16, 1.85, 29.48], [8.9, 1.35, 26.86], [7.16, 1.85, 24.26], [8.99, 1.3, 21.82], [7.62, 1.83, 19.39], [3.68, 9.37, 29.48], [5.42, 8.87, 26.86], [3.68, 9.37, 24.26], [5.47, 8.85, 21.67], [3.89, 9.47, 19.01], [5.86, 7.11, 29.48], [-3.69, 6.61, 26.86], [5.86, 7.11, 24.26], [-3.66, 6.61, 21.53], [5.5, 6.77, 19.33], [4.12, 1.1, 29.48], [5.86, 0.6, 26.86], [4.12, 1.1, 24.26], [5.89, 0.62, 21.73], [4.28, 0.97, 19.15], [0.65, 8.62, 29.48], [2.38, 8.12, 26.86], [0.65, 8.62, 24.26], [2.42, 8.15, 21.62], [0.71, 8.7, 19.03], [2.82, 6.36, 29.48], [4.55, 5.86, 26.86], [2.82, 6.36, 24.26], [4.44, 5.81, 21.8], [2.51, 6.62, 19.03], [4.99, 4.1, 29.48], [6.73, 3.6, 26.86], [4.99, 4.11, 24.26], [6.64, 3.66, 21.54], [5.45, 3.3, 17.77], [-2.39, 7.86, 29.48], [-0.66, 7.36, 26.86], [-2.39, 7.87, 24.26], [-0.65, 7.48, 21.77], [-2.87, 8.03, 18.16], [-0.22, 5.61, 29.48], [1.52, 5.11, 26.86], [-0.22, 5.61, 24.26], [1.46, 5.08, 21.6], [-0.42, 5.97, 19.39], [8.03, 4.86, 29.48], [-1.52, 4.36, 26.86], [8.03, 4.86, 24.26], [-1.58, 4.28, 21.62], [7.8, 4.77, 18.93]], "relaxed_positions_A": [[0.0, 4.21, 6.53], [-0.81, 2.8, 6.52], [0.82, 2.8, 6.52], [-0.0, 0.01, 7.32], [0.0, 1.54, 7.43], [1.49, 4.12, 7.43], [-1.49, 4.13, 7.44], [2.82, 0.08, 8.07], [4.17, 2.41, 8.06], [1.48, 2.41, 8.06], [2.82, 1.64, 8.39], [0.0, 2.2, 9.12], [0.92, 3.79, 9.12], [-0.92, 3.79, 9.12], [2.82, 1.65, 9.83], [0.0, 1.05, 10.44], [1.91, 4.36, 10.44], [-1.91, 4.36, 10.44], [2.82, 1.63, 11.25], [2.82, 3.21, 11.52], [1.45, 0.84, 11.52], [4.19, 0.84, 11.52], [0.0, 1.68, 12.12], [1.37, 4.05, 12.12], [-1.37, 4.05, 12.12], [0.0, 3.26, 12.4], [2.81, 3.83, 13.21], [0.91, 0.52, 13.2], [4.73, 0.52, 13.21], [-0.05, 3.2, 13.83], [2.78, 2.68, 14.53], [1.88, 1.09, 14.53], [3.71, 1.09, 14.53], [-0.06, 3.21, 15.3], [-0.0, 4.82, 15.52], [9.85, 2.42, 15.65], [1.34, 2.44, 15.59], [2.79, 3.32, 16.24], [1.3, 0.74, 16.23], [4.25, 0.77, 16.24], [5.58, 9.7, 16.6], [2.78, 0.57, 17.27], [3.62, 2.11, 17.26], [1.87, 2.11, 17.26], [5.59, 8.54, 17.78], [-2.82, 9.1, 6.53], [-3.64, 7.69, 6.52], [-2.01, 7.68, 6.52], [-2.82, 4.89, 7.32], [-2.82, 6.43, 7.43], [-1.33, 9.01, 7.43], [-4.31, 9.01, 7.44], [-0.0, 4.97, 8.07], [1.34, 7.3, 8.06], [-1.34, 7.3, 8.06], [0.0, 6.53, 8.39], [-2.82, 7.09, 9.12], [-1.9, 8.68, 9.12], [-3.74, 8.68, 9.12], [0.0, 6.54, 9.83], [-2.82, 5.94, 10.44], [-0.91, 9.25, 10.44], [-4.73, 9.25, 10.44], [0.0, 6.52, 11.25], [0.0, 8.1, 11.52], [-1.37, 5.73, 11.52], [1.37, 5.73, 11.52], [-2.82, 6.57, 12.12], [-1.45, 8.94, 12.12], [-4.19, 8.94, 12.12], [-2.82, 8.15, 12.4], [0.01, 8.73, 13.2], [-1.91, 5.41, 13.17], [1.92, 5.42, 13.2], [-2.85, 8.17, 13.82], [-0.0, 7.59, 14.52], [-0.88, 6.01, 14.42], [0.94, 5.97, 14.53], [-2.86, 8.15, 15.27], [-2.86, 9.72, 15.6], [-4.23, 7.35, 15.53], [-1.47, 7.38, 15.5], [-0.04, 8.22, 16.25], [-1.53, 5.66, 15.99], [1.46, 5.65, 16.27], [-2.83, 4.91, 16.58], [-0.11, 5.46, 17.15], [0.76, 6.97, 17.31], [-0.99, 6.97, 17.16], [-1.8, 5.52, 17.7], [5.65, 4.21, 6.53], [4.83, 2.8, 6.52], [6.46, 2.8, 6.52], [5.64, 0.01, 7.32], [5.64, 1.54, 7.43], [7.14, 4.12, 7.43], [4.15, 4.13, 7.44], [8.46, 0.08, 8.07], [9.81, 2.41, 8.06], [7.12, 2.41, 8.06], [8.47, 1.64, 8.39], [5.64, 2.2, 9.12], [6.56, 3.79, 9.12], [4.73, 3.79, 9.12], [8.47, 1.65, 9.83], [5.64, 1.05, 10.44], [7.56, 4.36, 10.44], [3.73, 4.36, 10.44], [8.47, 1.63, 11.25], [8.47, 3.21, 11.52], [7.1, 0.84, 11.52], [9.83, 0.84, 11.52], [5.64, 1.68, 12.12], [7.01, 4.05, 12.12], [4.28, 4.05, 12.12], [5.64, 3.26, 12.4], [8.48, 3.85, 13.2], [6.54, 0.53, 13.17], [10.38, 0.53, 13.2], [5.57, 3.26, 13.82], [8.45, 2.71, 14.5], [7.57, 1.13, 14.41], [9.37, 1.07, 14.52], [5.58, 3.27, 15.28], [5.64, 4.87, 15.52], [4.21, 2.45, 15.6], [6.99, 2.49, 15.48], [8.41, 3.34, 16.22], [6.92, 0.75, 15.99], [9.85, 0.7, 16.26], [5.62, 0.02, 16.58], [8.27, 0.55, 17.17], [9.17, 2.04, 17.31], [7.46, 2.11, 17.12], [6.58, 0.69, 17.71], [2.82, 9.1, 6.53], [2.01, 7.69, 6.52], [3.64, 7.68, 6.52], [2.82, 4.89, 7.32], [2.82, 6.43, 7.43], [4.31, 9.01, 7.43], [1.33, 9.01, 7.44], [5.64, 4.97, 8.07], [6.99, 7.3, 8.06], [4.3, 7.3, 8.06], [5.64, 6.53, 8.39], [2.82, 7.09, 9.12], [3.74, 8.68, 9.12], [1.9, 8.68, 9.12], [5.64, 6.54, 9.83], [2.82, 5.94, 10.44], [4.73, 9.25, 10.44], [0.91, 9.25, 10.44], [5.64, 6.52, 11.25], [5.64, 8.1, 11.52], [4.28, 5.73, 11.52], [7.01, 5.73, 11.52], [2.82, 6.57, 12.12], [4.19, 8.94, 12.12], [1.45, 8.94, 12.12], [2.82, 8.15, 12.4], [5.65, 8.74, 13.17], [3.72, 5.4, 13.17], [7.57, 5.41, 13.19], [2.73, 8.12, 13.81], [5.62, 7.56, 14.41], [4.73, 6.01, 14.41], [6.57, 5.98, 14.47], [2.74, 8.12, 15.26], [2.78, 9.7, 15.51], [1.41, 7.34, 15.66], [4.14, 7.36, 15.47], [5.57, 8.24, 16.0], [4.09, 5.67, 16.0], [7.09, 5.69, 16.21], [2.85, 4.9, 16.6], [5.56, 5.56, 17.17], [6.42, 7.09, 17.17], [4.6, 7.1, 17.18], [3.94, 5.48, 17.79], [1.98, 3.38, 29.52], [3.72, 2.88, 26.9], [1.98, 3.38, 24.3], [3.72, 2.81, 21.73], [2.65, 3.67, 18.89], [-1.06, 2.63, 29.52], [0.68, 2.13, 26.9], [-1.06, 2.63, 24.3], [0.69, 2.15, 21.61], [-0.2, 3.17, 17.72], [1.11, 0.37, 29.52], [-2.8, 9.65, 26.9], [1.11, 0.37, 24.3], [-2.82, 9.63, 21.64], [1.06, 0.58, 18.94], [7.19, 1.87, 29.52], [8.93, 1.37, 26.9], [7.19, 1.88, 24.3], [9.03, 1.31, 21.85], [7.67, 1.93, 19.42], [3.71, 9.39, 29.52], [5.45, 8.89, 26.9], [3.71, 9.4, 24.3], [5.5, 8.89, 21.7], [3.82, 9.39, 19.05], [5.89, 7.14, 29.52], [-3.67, 6.64, 26.9], [5.88, 7.14, 24.3], [-3.63, 6.65, 21.62], [5.52, 6.84, 19.39], [4.15, 1.12, 29.52], [5.89, 0.62, 26.9], [4.15, 1.12, 24.3], [5.94, 0.62, 21.73], [4.32, 0.98, 19.15], [0.68, 8.64, 29.52], [2.41, 8.14, 26.9], [0.67, 8.64, 24.3], [2.46, 8.14, 21.67], [0.7, 8.66, 19.08], [2.85, 6.39, 29.52], [4.58, 5.89, 26.9], [2.85, 6.39, 24.3], [4.47, 5.82, 21.84], [2.49, 6.58, 19.08], [5.02, 4.13, 29.52], [6.75, 3.63, 26.9], [5.02, 4.13, 24.3], [6.68, 3.68, 21.64], [5.49, 3.31, 17.64], [-2.36, 7.89, 29.52], [-0.63, 7.39, 26.9], [-2.36, 7.89, 24.3], [-0.63, 7.48, 21.8], [-2.87, 8.05, 18.2], [-0.19, 5.63, 29.52], [1.54, 5.13, 26.9], [-0.19, 5.64, 24.3], [1.51, 5.1, 21.69], [-0.4, 5.81, 19.47], [8.06, 4.88, 29.52], [-1.49, 4.38, 26.9], [8.06, 4.88, 24.3], [-1.58, 4.31, 21.73], [7.78, 4.87, 19.02]], "largest_force_eV_per_A": 0.029}, "notes_on_the_results": {"warnings": ["The joined cell has rearranged, moving an atom of B in B₁₃C₂ by 1.3 Å and an atom of Mg in Mg by 1.7 Å, and another search could end elsewhere.", "Alone, the slab of B₁₃C₂ has rearranged, moving an atom of B by 1.2 Å. Its bare levels are that slab's, and the work is measured against it."]}, "run_times": ["structure search with the learned potential PET-MAD and D3 (245 atoms): 1,094 s on 16 vCPUs (AMD EPYC).", "r²SCAN+rVV10 relaxation of a slab in our DFT code, 7 runs (65 to 245 atoms): 47 to 1,092 s each on 16 vCPUs (AMD EPYC, Intel Xeon).", "r²SCAN+rVV10 single point of a slab in our DFT code, 7 runs (65 to 245 atoms): 79 to 322 s each on 16 vCPUs (AMD EPYC, Intel Xeon)."]}